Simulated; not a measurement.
{"formula": "Ti5Ge3", "space_group": "P6_3/mcm", "property": "relaxed structure and ground state", "method": {"name": "vdW-DF2", "program": "VASP 6.6.1", "in_general": "The crystal is relaxed with density functional theory in VASP, a plane-wave PAW code, using vdW-DF2, a nonlocal van der Waals functional, with spin. DFT starts from a learned potential's guess (PET-MAD or PET-OMat) where that lies near the starting structure, and from the starting structure too where the guess goes far. A few collinear magnetic orders are tried wherever a moment survives, and the relaxation keeps the starting symmetry unless such an order lowers it. All this is at 0 K, for perfectly ordered crystals, without zero-point energy, spin–orbit coupling or a Hubbard U. VASP gives the energies, forces and stresses, and our own optimiser moves the atoms and the cell, with the stress corrected for the finite cutoff."}, "values": {"volume_Å3_per_atom": 17.16, "density_g_per_cm3": 5.53, "formation_energy_eV_per_atom": -0.462, "band_gap_eV": 0.0, "magnetic_order": "none"}, "structure": {"cell": {"a": 7.716, "c": 5.326}, "sites": [["Ti", "4d", "1/3", "2/3", 0], ["Ti", "6g", 0.2504, 0, 0.25], ["Ge", "6g", 0.6128, 0, 0.25]], "relaxed_in": "vdW-DF2", "starting_structure": "a measured one from the Crystallography Open Database", "before_relaxation": {"space_group": "P6_3/mcm", "cell": {"a": 7.537, "c": 5.223}, "sites": [["Ti", "4d", "1/3", "2/3", 0], ["Ti", "6g", 0.23, 0, 0.25], ["Ge", "6g", 0.6, 0, 0.25]]}}, "measured": ["Measured at an unlisted temperature: a = 7.537 Å and c = 5.223 Å (Journal of Metals 3, 772, 1951; COD 1539020). The relaxed volume is 6.9% larger. In the measured cell, the relaxed fractional coordinates put every atom within 0.16 Å of its measured place."], "notes_on_the_results": {"notes": ["Relaxed Ti₅Ge₃: space group P6_3/mcm, 16 atoms in the primitive cell, 17.16 Å³ per atom, 5.53 g/cm³", "Neighbours: Ti1 has 8 Ti (2 at 2.66 and 6 at 3.23 Å) and 6 Ge at 2.74 Å. Ti2 has 5 Ge (2 at 2.62, 1 at 2.80 and 2 at 2.86 Å) and 10 Ti (4 at 3.23, 4 at 3.29 and 2 at 3.35 Å). Ge has 9 Ti at 2.62 to 2.86 Å. The shortest Ge–Ge distance is 3.18 Å.", "DFT ends in this structure both from the starting structure and from a learned potential's guess.", "Formation energy: −0.462 eV per atom, from hcp Ti (space group P6_3/mmc) and Ge (space group Fd-3m).", "Magnetism: no moments. No lower state came from starting with parallel or opposed spins.", "Band gap (vdW-DF2): none, so it is a metal. The density of states at the Fermi level, averaged over about 0.1 eV, is 0.74 per eV per atom."]}, "run_times": {"this_calculation": ["VASP, vdW-DF2 single point, 10 runs (16 atoms): from 76 s (96 k-points, light settings) to 6.2 min (96 k-points, spin-polarised, light settings) on 32 vCPUs, summing to 31 min.", "The learned potential PET-OMat, finite-difference Hessian to precondition DFT's relaxation, 2 runs (16 atoms): 9 s each on 4 vCPUs (AMD EPYC).", "VASP, vdW-DF2 relaxation, 2 runs (16 atoms): 4.2 min (96 k-points, 3 steps) and 4.6 min (36 k-points, 5 steps) on 32 vCPUs (AMD EPYC).", "VASP, vdW-DF2 single point with band energies (16 atoms, 200 k-points, bands at 68 k-points): 8.0 min on 32 vCPUs (AMD EPYC).", "Together these used 25 vCPU-hours."]}}